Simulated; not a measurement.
{"formula": "C6H6N4O4", "space_group": "P-1", "property": "orbital make-up of the electronic states", "method": {"name": "r²SCAN+rVV10, with Löwdin's projections of the states", "program": "our DFT code", "known_error": "In our tests on 61 crystals, our DFT code and VASP agreed within 0.05 eV on a centre and 1 point on a share nine times in ten, but another choice of orbitals often changes a share by 10 to 60% of itself, and typically moves a centre by 0.1 eV, or by 0.3 for an early metal's d and 0.7 for a metal's p."}, "notes": ["Our DFT code projects the states on free atoms' orbitals, made orthogonal by Löwdin's method, and our own script averages over energy, so counts and shares are approximate.", "A shell's centre is the mean energy of the middle 80% of its filled states, over all its element's atoms, and its marks are the means around their 10% and 90% points. Its count includes its share of the bonds, so a formally empty shell has one too.", "Energies are from the valence-band top, and states are counted down to −12 eV. A shell may have gaps between its marks, so its centre is a mean and needn't be a level. Weight in a distant band can pull a mark far out, and the centre too.", "The shares of the highest filled and the lowest empty state are means over any states that are degenerate with them. Those within 0.3 eV can differ, since a flatter band nearby can outweigh that state.", "The rest of the states lies in shells that aren't named, such as most elements' outer s, or in no orbital, as between the atoms."], "caution": "Some of these results are doubtful; see the notes after them.", "values": {"filled_shells": {"C 2p": {"electrons_per_atom": 2.5, "centre_eV": -5.47, "lower_mark_eV": -9.8, "upper_mark_eV": -1.1}, "H 1s": {"electrons_per_atom": 0.5, "centre_eV": -7.16, "lower_mark_eV": -10.2, "upper_mark_eV": -4.5}, "O 2p": {"electrons_per_atom": 4.4, "centre_eV": -3.9, "lower_mark_eV": -8.8, "upper_mark_eV": -1.7}, "N 2p": {"electrons_per_atom": 2.9, "centre_eV": -6.64, "lower_mark_eV": -9.3, "upper_mark_eV": -1.1}}, "shares_within_0.3_eV_of_the_valence_band_top_percent": {"C 2p": 50, "N 2p": 45, "O 2p": 3, "the rest": 1}, "shares_within_0.3_eV_of_the_conduction_band_bottom_percent": {"O 2p": 45, "N 2p": 29, "C 2p": 23, "the rest": 3}, "shares_of_the_highest_filled_state_percent": {"C 2p": 51, "N 2p": 43, "O 2p": 5, "the rest": 1}, "shares_of_the_lowest_empty_state_percent": {"O 2p": 44, "N 2p": 30, "C 2p": 23, "the rest": 3}}, "structure": {"cell": {"a": 6.764, "b": 7.097, "c": 9.027, "alpha": 67.75, "beta": 87.94, "gamma": 62.58}, "sites": [["C", "2i", 0.2337, 0.136, 0.4683], ["C", "2i", 0.2351, 0.138, 0.3133], ["C", "2i", 0.2505, 0.3077, 0.1767], ["C", "2i", 0.2553, 0.3192, 0.4871], ["C", "2i", 0.2541, 0.4964, 0.1999], ["C", "2i", 0.2607, 0.4941, 0.3531], ["H", "2i", 0.2092, 0.8399, 0.5729], ["H", "2i", 0.2293, 0.9555, 0.7065], ["H", "2i", 0.2219, 0.0011, 0.2958], ["H", "2i", 0.2665, 0.1489, 0.0265], ["H", "2i", 0.2694, 0.4112, 0.9352], ["H", "2i", 0.2702, 0.6332, 0.3684], ["O", "2i", 0.2425, 0.8506, 0.1002], ["O", "2i", 0.2518, 0.6972, 0.9313], ["O", "2i", 0.265, 0.1762, 0.7622], ["O", "2i", 0.2911, 0.4906, 0.6488], ["N", "2i", 0.2113, 0.9709, 0.5912], ["N", "2i", 0.2498, 0.6914, 0.0706], ["N", "2i", 0.2606, 0.2892, 0.035], ["N", "2i", 0.2711, 0.3294, 0.6399]], "relaxed_in": "r²SCAN+rVV10", "starting_structure": "a measured one from the Crystallography Open Database"}, "ground_state": {"method": "r²SCAN+rVV10", "program": "our DFT code", "energy_above_hull_meV_per_atom": 444, "magnetic_order": "none"}, "notes_on_the_results": {"notes": ["What a shell has below the lowest energy that is counted, as in the 2s bands of N, O and F, is left out, so its count can be short. That limit may run through a band here, so the marks and centres of H 1s may depend on it.", "The remaining notes are on the crystal's structure and ground state.", "Its volume ends 7% smaller than in the measured structure from which it began. The calculation leaves out thermal and zero-point expansion.", "In our tests on crystals of molecules, so narrow a gap in r²SCAN+rVV10 was typically 25 to 40% narrower than HSE06's, which may itself be too narrow."]}, "run_times": {"this_property": ["Our DFT code, r²SCAN+rVV10 single point with density of states (40 atoms, 75 k-points, 700-point k-mesh for the density of states): 96 s on 16 vCPUs (AMD EPYC)."]}}